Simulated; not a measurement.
{"formula": "Lu3Pd4", "space_group": "R-3", "property": "orbital make-up of the electronic states", "method": {"name": "r²SCAN, with Löwdin's projections of the states", "program": "our DFT code", "known_error": "In our tests on 61 crystals, our DFT code and VASP agreed within 0.05 eV on a centre and 1 point on a share nine times in ten, but another choice of orbitals often changes a share by 10 to 60% of itself, and typically moves a centre by 0.1 eV, or by 0.3 for an early metal's d and 0.7 for a metal's p."}, "notes": ["Our DFT code projects the states on free atoms' orbitals, made orthogonal by Löwdin's method, and our own script averages over energy, so counts and shares are approximate.", "A shell's centre is the mean energy of the middle 80% of its filled states, over all its element's atoms, and its marks are the means around their 10% and 90% points. Its count includes its share of the bonds, so a formally empty shell has one too.", "Energies are from the Fermi level, and states are counted down to −12 eV, or −17 for Lu 5d. A shell may have gaps between its marks, so its centre is a mean and needn't be a level. Weight in a distant band can pull a mark far out, and the centre too.", "Densities of states are of both spins, and are converged to about 5%, except beside narrow peaks and in dips. Those at the Fermi level are averaged over about 0.1 eV, so beside a steep edge they take in its tail.", "The rest of the states lies in shells that aren't named, such as most elements' outer s, or in no orbital, as between the atoms. Most metals' empty p shells aren't projected on, so their neighbours' counts and shares take in part of that weight.", "The d shell of Lu is wide enough to take in part of the neighbours' states, so its weight in the filled states and at the Fermi level can be too high.", "r²SCAN puts Lu's filled 4f levels too high, so their centre is too shallow.", "These states are calculated without spin–orbit coupling, which would split Lu 4f."], "structure": {"cell": {"a": 12.864, "c": 5.655}, "sites": [["Lu", "18f", 0.0406, 0.2119, 0.2335], ["Pd", "3a", 0, 0, 0], ["Pd", "3b", 0, 0, 0.5], ["Pd", "18f", 0.05, 0.2656, 0.7195]], "relaxed_in": "r²SCAN", "starting_structure": "a calculated one from the Materials Project"}, "values": {"filled_shells": {"Lu 5d": {"electrons_per_atom": 2.0, "centre_eV": -2.85, "lower_mark_eV": -4.8, "upper_mark_eV": -0.4}, "Lu 4f": {"electrons_per_atom": 14.0, "centre_eV": -5.06, "lower_mark_eV": -5.1, "upper_mark_eV": -5.0}, "Pd 4d": {"electrons_per_atom": 9.3, "centre_eV": -3.46, "lower_mark_eV": -4.7, "upper_mark_eV": -2.3}}, "states_at_the_fermi_level_per_eV_per_atom": 0.36, "mean_states_per_eV_per_atom_in_ranges_from_the_fermi_level": {"−1.5 to 0 eV": 0.38, "−0.3 to 0 eV": 0.44, "0 to 0.3 eV": 0.43, "0 to 1.5 eV": 0.57}, "shares_at_the_fermi_level_percent": {"Lu 5d": 53, "Pd 4d": 15, "the rest": 32}, "states_at_the_fermi_level_per_eV_per_atom_of_its_element": {"Lu 5d": 0.45, "Lu 4f": 0.001, "Pd 4d": 0.092}}, "ground_state": {"method": "r²SCAN", "program": "our DFT code", "energy_above_hull_meV_per_atom": 0, "magnetic_order": "none"}, "notes_on_the_results": {"notes": ["Within 1.5 eV of the Fermi level the density of states, per eV and atom and averaged over about 0.1 eV, is highest (0.77) at +1.45 eV. Within 1.5 eV of the Fermi level it is lowest (0.29) at −1.35 eV."]}, "run_times": {"this_property": ["Our DFT code, r²SCAN single point with density of states (14 atoms, 7×7×7 k-mesh, 13×13×13 k-mesh for the density of states): 1.9 min on 16 vCPUs (AMD EPYC)."]}}